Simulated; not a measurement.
{"formula": "SrLa2Co", "space_group": "R-3m", "property": "a calculation that gave no result", "of": {"calculation": "the spins' linear response", "settings": {"transition": "Curie", "functional": "r2SCAN"}}, "method": {"name": "the spins' linear response, for the crystal as relaxed in r²SCAN", "program": "dft"}, "notes": ["The remaining notes are on the crystal's structure and ground state.", "r²SCAN puts the magnetic metals Cr, Fe and Co too low in energy beside many of their compounds, so one that has been made can seem unstable, most of all where that element is among its competing phases."], "caution": "The crystal's structure or ground state is in some doubt; see the notes after the results.", "structure": {"cell": {"a": 4.111, "c": 30.48}, "sites": [["Sr", "3a", 0, 0, 0], ["La", "6c", 0, 0, 0.2139], ["Co", "3b", 0, 0, 0.5]], "relaxed_in": "r²SCAN", "starting_structure": "a calculated one from the Alexandria database"}, "ground_state": {"method": "r²SCAN", "program": "dft", "energy_above_hull_meV_per_atom": 97, "magnetic_order": "ferromagnetic", "kind_of_order_is_decided_in_this_method": false}, "notes_on_the_results": {"notes": ["The calculation in r²SCAN gave no ordering temperature. In this calculation the moments die, so there is nothing to couple.", "The remaining notes are on the crystal's structure and ground state.", "Another structure of this formula, one from Alexandria in space group R3m, lies 7 meV per atom below the crystal.", "The magnetic order is undecided, since the lowest states are too close to rank with confidence. DFT often gives a metal weak moments that the real one lacks, so this one's may not be real."]}, "run_times": {"this_calculation": ["r²SCAN single point (4 atoms, 98 k-points, spin-polarised, light settings): 19 s on 4 vCPUs (Intel Xeon)."]}}